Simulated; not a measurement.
{"formula": "Ca6PtAu", "space_group": "Amm2", "property": "electric field gradients and quadrupole couplings", "method": {"name": "r²SCAN", "program": "dft", "known_error": "These runs use's own PAW data, which differ from the ground state's."}, "notes": ["The gradients are for atoms at rest. Vzz is the tensor's principal value of largest size. A coupling is the size of eQVzz/h, for the isotope's tabulated quadrupole moment Q (Stone, IAEA, INDC(NDS)-0833, 2021). A site's number counts its element's sites in the structure's order.", "Spin–orbit coupling is left out, which can move the gradients at and beside Pt and Au. In our tests it moved some heavy elements' by next to nothing, and Bi's in Bi₂Se₃ by over half.", "We haven't compared a gradient at Pt with measurement, so the known error doesn't cover it."], "caution": "Some of these results are doubtful; see the notes after them.", "structure": {"cell": {"a": 9.447, "b": 4.126, "c": 13.081}, "sites": [["Ca", "2a", 0, 0, 0], ["Ca", "2b", 0.5, 0, 0.1553], ["Ca", "4c", 0.1789, 0, 0.7323], ["Ca", "4c", 0.31, 0, 0.4337], ["Pt", "2a", 0, 0, 0.3409], ["Au", "2b", 0.5, 0, 0.8256]], "relaxed_in": "r²SCAN", "starting_structure": "a guess, made by putting other elements into another crystal's structure, and relaxing or resizing it with learned potentials"}, "values": {"sites": {"Ca1": {"Vzz_1e21_V_per_m2": 2.83, "asymmetry": 0.43, "isotope": "43Ca", "quadrupole_coupling_size_MHz": 2.79, "highest_NQR_line_MHz": 0.586}, "Ca2": {"Vzz_1e21_V_per_m2": 2.64, "asymmetry": 0.17, "isotope": "43Ca", "quadrupole_coupling_size_MHz": 2.6, "highest_NQR_line_MHz": 0.556}, "Ca3": {"Vzz_1e21_V_per_m2": 1.42, "asymmetry": 0.18, "isotope": "43Ca", "quadrupole_coupling_size_MHz": 1.4, "highest_NQR_line_MHz": 0.298}, "Ca4": {"Vzz_1e21_V_per_m2": 0.77, "asymmetry": 0.12, "isotope": "43Ca", "quadrupole_coupling_size_MHz": 0.761, "highest_NQR_line_MHz": 0.163}, "Pt": {"Vzz_1e21_V_per_m2": 8.12, "asymmetry": 0.07}, "Au": {"Vzz_1e21_V_per_m2": 10.5, "asymmetry": 0.01, "Vzz_axis": "along b", "isotope": "197Au", "quadrupole_coupling_size_MHz": 139, "highest_NQR_line_MHz": 69.4}}}, "ground_state": {"method": "r²SCAN", "program": "dft", "energy_above_hull_meV_per_atom": 11, "magnetic_order": null}, "notes_on_the_results": {"notes": ["By Löwdin's projections in the DFT code, Au's d orbitals hold 9.68 electrons, and dxy + dx²−y² − (dxz + dyz)/2 − dz² is 0.00, with z along the axis of Vzz. These counts move charge from anions to cations, so they compare only between sites with like neighbours, and to about 0.03 electron. A positive imbalance makes Vzz more positive, but uneven p orbitals, which aren't counted, often outweigh it.", "The gradient at Pt is what is left of large parts that cancel.", "The gradient at Au is less sure than the known error says. Those of linear gold(I) were 11 to 38% too small, and those of square-planar gold(III) up to 1.9 mm/s off, most of all where the measured one is near zero.", "At Ca1, Ca2, Ca3, Ca4 and Pt, a coarser mesh of k-points may change the gradient by up to a quarter, or by 0.04 × 10²¹ V/m² where it is small."]}, "run_times": {"this_property": ["r²SCAN single point with electric field gradients (8 atoms, 1,600 k-points): 2.8 min on 4 vCPUs (Intel Xeon).", "r²SCAN single point with electric field gradients on a coarser k-mesh as a check (8 atoms, 800 k-points): 61 s on 4 vCPUs (Intel Xeon).", "r²SCAN single point (8 atoms, 400 k-points): 51 s on 4 vCPUs (AMD EPYC).", "Together these used 19 vCPU-minutes."]}}